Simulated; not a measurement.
{"formula": "Zn3O(SO4)2", "space_group": "Cmcm", "property": "band gap under pressure", "method": {"name": "r²SCAN, from cells of slightly less and more volume with the shape and atoms relaxed, at 0 K", "program": "dft", "known_error": "In our tests of r²SCAN on nine mostly stiff crystals without moments, the gap's dE/d ln V was on average 1.0 eV from the measured one and its dE/dP 7 meV per GPa, though a soft crystal's error per GPa can be many times that."}, "notes": ["The remaining notes are on the crystal's structure and ground state.", "The gap in r²SCAN is typically 20 to 30% too narrow, by our tests."], "caution": "Some of these results are doubtful; see the notes after them.", "values": {"gap_slope_with_pressure_meV_per_GPa": 41.3, "gap_slope_with_log_volume_eV": -3.29, "least_direct_gap_slope_with_log_volume_eV": -3.29, "hydrostatic_bulk_modulus_GPa": 79.7}, "structure": {"cell": {"a": 14.119, "b": 7.375, "c": 6.653}, "sites": [["Zn", "4a", 0, 0, 0], ["Zn", "8g", 0.121, 0.2591, 0.25], ["S", "8g", 0.1463, 0.6956, 0.25], ["O", "4c", 0, 0.1257, 0.25], ["O", "8g", 0.0996, 0.5176, 0.25], ["O", "8g", 0.2492, 0.6677, 0.25], ["O", "16h", 0.1158, 0.2001, 0.5702]], "relaxed_in": "r²SCAN", "starting_structure": "a calculated one from the Materials Cloud three-dimensional crystals database, as copied in the data set Massive Atomic Diversity"}, "ground_state": {"method": "r²SCAN", "program": "dft", "energy_above_hull_meV_per_atom": 7, "band_gap_eV": 4.18, "magnetic_order": "none"}, "notes_on_the_results": {"notes": ["With 2% less and more volume (steps of 0.02 in ln V), and the shape and atoms relaxed, the pressure changes by +1.64 and −1.55 GPa, which is a bulk modulus of 79.7 GPa. Each 1% of volume changes a by 0.27%, b by 0.53% and c by 0.20%.", "The r²SCAN gap changes by +64 meV when squeezed and by −68 meV when stretched, so dE/d ln V is −3.29 eV and dE/dP is 41.3 meV per GPa.", "The gap stays direct, so the least direct gap has nearly the same slope.", "Its elastic constants didn't settle whether the structure is mechanically stable, and these results are for it with its symmetry kept."]}, "run_times": {"this_property": ["r²SCAN relaxation in a fixed cell, 8 runs (28 atoms, 120 k-points): from 14 s (3 steps) to 45 s (6 steps) on 16 vCPUs (AMD EPYC), summing to 3.2 min.", "r²SCAN single point with band energies, 3 runs (28 atoms, 36 k-points, bands at 30 k-points): 10 to 14 s each on 16 vCPUs (AMD EPYC), summing to 35 s.", "Together these used 60 vCPU-minutes."]}}